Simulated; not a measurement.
{"material": "amorphous Sb₂₄Se₃₉S₂₁Te₁₆", "family": "infrared chalcogenide glasses", "design": {"base": "Se", "second": "Sb", "second_percent": 24, "third": "Te", "third_percent": 16, "fourth": "S", "fourth_percent": 21}, "nominal_atomic_percent": {"S": 21.0, "Sb": 24.0, "Se": 39.0, "Te": 16.0}, "method": "A learned potential (a NEP) made 4 melts of about 100 atoms at 1400 K. The DFT code then cooled them on r²SCAN+rVV10's own forces, from 1200 to 300 K at 14 K/ps under 0.3 GPa, at Γ, with large-core PAW datasets, a cutoff of 300 eV, a smearing of 0.15 eV, steps of 7 fs and a loose convergence of the electrons. It then relaxed the atoms and the volume at 0 K, with its usual datasets. The load was chosen to bring six trial glasses near their measured densities when a learned potential cooled them. So fast a quench leaves more disorder than a real glass has, and the composition may really crystallise or unmix. The DFT code calculated the cells in r²SCAN+rVV10 at Γ, without spin. A cell counts as relaxed if no force is over 0.15 eV/Å. A learned potential proposes how the ions follow a strain or a field, and directions in which it slides are pinned. That can leave one cell's modulus a fifth too high. The moduli are Voigt's averages, an upper bound. Neighbours are counted within 0.4 Å of the sum of their covalent radii but not across four-membered rings, and their means are over the atoms. The mean bond length averages each kind of bond's median. The formation energy is from the elements' crystals, in the same build and at the same cutoff but on their own k-meshes, with no correction. The electrons' responses are plain r²SCAN's. ε∞ and the Born charges are by perturbation theory, on a shifted 2×2×2 mesh. The spectrum is the DFT code's, of independent electrons on a 2×2×2 mesh, with the empty bands raised by HSE06's shift. Tauc's line is fitted where α is 100,000 to 400,000 per cm. The index is at 1550 nm, from that spectrum alone. The index leaves out the defects' absorption, below the Tauc gap or under 0.25 eV in r²SCAN. From that cut up to the foot of the range of Tauc's fit, or to 0.2 eV above the cut if that is higher, ε₂ is capped by a curve of Tauc's form, (1 − cut/E)², which is scaled to meet the spectrum there, so that ε₂ falls to zero with no step. That shape is a choice. The index's standard error holds the cut and the cap still. A nearly gapless cell's index can be a fifth from the others'. In plain r²SCAN the mean gap of the cells is 0.94 eV at Γ, but 0.86 eV on the spectrum's mesh, so a gap at Γ can overstate a cell's band gap.", "check_against_measurements": "None of these values has been checked against measurements.", "density_g_per_cm3": {"mean": 4.721, "standard_error": 0.021, "cells": 4}, "youngs_modulus_gpa": null, "refractive_index": {"mean": 3.144, "standard_error": 0.014, "cells": 4}, "static_dielectric_constant": {"mean": 22.697, "standard_error": 2.191, "cells": 4}, "tauc_gap_ev": {"mean": 1.226, "standard_error": 0.035, "cells": 4}, "mean_coordination": {"mean": 2.355, "standard_error": 0.039, "cells": 4}, "mean_bond_length_angstrom": {"mean": 2.561, "standard_error": 0.008, "cells": 4}, "formation_energy_ev_per_atom": {"mean": -0.074, "standard_error": 0.003, "cells": 4}, "reuss_lower_bound_on_youngs_modulus_gpa": null, "neighbours": {"S": {"S": {"number": 0.071, "median_distance_angstrom": 2.074}, "Sb": {"number": 1.464, "median_distance_angstrom": 2.484}, "Se": {"number": 0.179, "median_distance_angstrom": 2.215}, "Te": {"number": 0.274, "median_distance_angstrom": 2.47}}, "Sb": {"S": {"number": 1.281, "median_distance_angstrom": 2.484}, "Se": {"number": 1.667, "median_distance_angstrom": 2.638}, "Te": {"number": 0.177, "median_distance_angstrom": 2.878}}, "Se": {"S": {"number": 0.096, "median_distance_angstrom": 2.215}, "Sb": {"number": 1.026, "median_distance_angstrom": 2.638}, "Se": {"number": 0.449, "median_distance_angstrom": 2.353}, "Te": {"number": 0.487, "median_distance_angstrom": 2.594}}, "Te": {"S": {"number": 0.359, "median_distance_angstrom": 2.47}, "Sb": {"number": 0.266, "median_distance_angstrom": 2.878}, "Se": {"number": 1.188, "median_distance_angstrom": 2.594}, "Te": {"number": 0.594, "median_distance_angstrom": 2.847}}}, "spectrum": {"note": "Near and below the gap it includes the defect states that so fast a quench leaves. There one cell's transition can dominate, and so coarse a mesh can exaggerate it.", "photon_energy_ev": [0.2, 0.7, 1.2, 1.7, 2.2, 2.7, 3.2, 3.7, 4.2], "epsilon_2": [0.0, 0.0, 0.241, 2.274, 6.48, 9.613, 11.271, 11.695, 11.154]}, "each_cells_hse06_gap_between_levels_at_gamma_ev": [1.358, 1.425, 1.537, 0.937], "hse06_shift_of_the_spectrum_ev": 0.432, "each_cells_refractive_index": [3.174, 3.16, 3.111, 3.129], "notes_on_the_results": {"why_null": "Values of youngs_modulus_gpa and reuss_lower_bound_on_youngs_modulus_gpa that aren't known to be sound are left out.", "remarks": ["HSE06's highest filled and lowest empty levels at Γ may be a defect's.", "HSE06's shift is how much further apart it puts the six levels on each side of the gap, on average, than r²SCAN does.", "Tauc's line is fitted to the cells' mean r²SCAN spectrum of independent electrons, raised by HSE06's shift, where α is 100,000 to 400,000 cm⁻¹.", "The cells that have a spectrum have a mean density of 4.721 g/cm³.", "The index depends on the place and the shape of its cut. With a linear ramp from 0.2 eV below the cut to 0.2 eV above it, in place of the cap, it would be 3.147."]}, "run_times": ["melt and quench on a learned NEP in LAMMPS, and an anneal on PET-MAD-S 1.6, of which only 4 hot melts are used here, 6 runs (100 atoms): 1,199 to 1,385 s each on 4 vCPUs (AMD EPYC).", "r²SCAN+rVV10 dynamics in the DFT code, for one of a quench's four stages, 16 runs (100 atoms): 248 to 430 s each on one H100.", "r²SCAN+rVV10 relaxation, 4 runs (100 atoms): 141 to 216 s each on 8 vCPUs (Intel Xeon).", "r²SCAN optical spectrum and HSE06 levels in the DFT code, 4 runs (100 atoms): 196 to 409 s each on 16 vCPUs (Intel Xeon).", "r²SCAN+rVV10 elastic constants in the DFT code, with the ions' moves proposed by the learned potential PET-MAD-S 1.6, 4 runs (100 atoms): 171 to 283 s each on 16 vCPUs (AMD EPYC, Intel Xeon).", "r²SCAN response to a field in the DFT code, 4 runs (100 atoms): 19 to 27 s each on one H100.", "r²SCAN+rVV10 force constants in the DFT code, along moves proposed by the learned potential PET-MAD-S 1.6, 4 runs (100 atoms): 144 to 220 s each on 16 vCPUs (AMD EPYC)."]}